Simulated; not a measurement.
{"formula": "KGeH3", "space_group": "P2_1/m", "property": "point defect", "of": {"defect": "interstitial H"}, "method": {"name": "r²SCAN supercell at one k-point, searched from several starting structures in PBEsol, corrected for its size, and set against HSE06's band edges", "program": "VASP 6.6.1, with our DFT code for the band edges and the permittivity, and pydefect 0.10.1 for the correction"}, "notes": ["Charges from +1 to −1 were calculated, in a supercell of 60 atoms whose images lie 10.7 Å apart. There, at one mean-value k-point, away from Γ, VASP relaxed 13 defect structures with PBEsol, and then, with r²SCAN, the best at each charge that the defect held. A relaxation stops, often at its first step in the second functional, once it is predicted to gain under 4 meV more in the first or 8 meV in the second, and that gain is counted. One that runs out of steps may have up to 50 meV left. The size correction (after Kumagai and Oba) uses a static permittivity of 5.8 to 7.5 by axis.", "Only its likeliest places were calculated, so a lower one may have been missed. Only the nearest neighbours are listed, so longer bonds may be left out.", "The remaining notes are on the crystal's structure and ground state.", "The gap in r²SCAN is typically 20 to 30% too narrow, by our tests."], "caution": "Some of these results are doubtful; see the notes after them.", "structure": {"cell": {"a": 4.789, "b": 5.369, "c": 6.956, "beta": 110.13}, "sites": [["K", "2e", 0.1412, 0.25, 0.2529], ["Ge", "2e", 0.3817, 0.25, 0.8195], ["H", "2e", 0.7221, 0.25, 0.8363], ["H", "4f", 0.3018, 0.0346, 0.649]], "relaxed_in": "r²SCAN", "starting_structure": "a calculated one, made by putting other elements into a structure from the Materials Project or the Crystallography Open Database and relaxing it with the learned potential PET-OMat"}, "values": {"stable_charges": null, "transition_levels": null, "formation_energy_with_fermi_level_at_valence_band_top_eV": null, "formation_energy_with_fermi_level_in_mid_gap_eV": null}, "ground_state": {"method": "r²SCAN", "program": "our DFT code", "energy_above_hull_meV_per_atom": 0, "magnetic_order": "none"}, "notes_on_the_results": {"notes": ["The band edges are HSE06's, by our DFT code, 3.1 eV apart. Aligned by the mean electrostatic potential, HSE06's valence-band top lies 0.22 eV below r²SCAN's, and its conduction-band bottom 0.28 eV above r²SCAN's, whose gap is 2.61 eV with the supercell's settings. Unless it is said below, a deep level stays put while those edges move, so its depth changes by that edge's shift.", "The defect's levels aren't settled, since at a charge of +1 the whole cell rearranged. Started from the same rearrangement, the perfect supercell gains nothing that matters in PBEsol, so the rearrangement is the defect's own, and reaches too far for this cell.", "The study goes on without counting those runs of the defect, so none of the numbers below is settled. As the Fermi level rises through the gap, the defect's charge goes from +1 to −1. (+1/−1) lies 1.91 eV above the valence-band top and 1.20 eV below the conduction-band bottom. It takes more than one electron at once (negative U), and there the charge 0 lies 0.11 eV higher. A missing state could only deepen the acceptor level.", "At a charge of −1, it has 1 Ge at 1.82 Å, 1 H at 1.83 Å and 3 K at 2.70 Å, and one H atom has moved 0.7 Å away from it. At a charge of +1, it has 1 Ge at 1.50 Å.", "Formation energy, not settled: 0.97 eV with the Fermi level in mid-gap (−0.59 eV at the valence-band top and 0.12 eV at the conduction-band bottom), with a chemical potential, counted from the element at 0 K, of −0.10 eV for H, in equilibrium with solid KGeH (structure by analogy). By these energies the crystal can't form from H₂ at 1000 K and 1 bar (−0.71 eV for H), so the growth that needs the least of that gas is taken, whether or not it is the best. Where the energy is below zero, the defect would form until it had moved the Fermi level. From H₂ gas at 1000 K and 1 bar, whatever else that would form, H⁺ costs 0.02 eV with the Fermi level at the valence-band top.", "At a charge of −1 the defect can capture a hole from the valence-band top, which frees 1.80 eV. Its luminescence isn't settled, since its levels aren't, so these numbers are only for information. The atoms then move, by 3.4 amu^½ Å in mass-weighted distance, and give 0.90 eV to phonons, so the emission peaks at 0.90 eV. Of that relaxation, 0.23 eV is the correction for the cell's size, mostly for the ions' polarisation beyond it. The motion and its forces are only those within the cell. By the forces that set off that motion, the phonons' mean energy is 84 meV, and so the Huang–Rhys factor is 11. That makes the band 0.65 eV wide at half its height in the cold, and 0.67 eV at 300 K. The two states' parabolas cross 0.23 eV up, which is the classical barrier to capture without light. Any error in HSE06's gap passes into these energies. This capture is at the level (0/−1), 1.80 eV above the valence-band top and 1.32 eV below the conduction-band bottom. That isn't among the levels above, since the state at a charge of 0 misses being stable by 0.11 eV where it comes nearest. In that state, with one unpaired electron and 68% of the atoms' spin on one Ge and two H, it has 1 Ge at 1.69 Å and 1 H at 1.91 Å.", "At a charge of +1 at least one starting structure didn't settle, or rearranged the whole cell, and is left out.", "These further numbers aren't settled. Another state at a charge of +1 isn't counted, since the whole cell rearranged. If it is counted, then by r²SCAN's own states, at +1, 0 and −1, (+1/−1) lies 1.06 eV below the conduction-band bottom. The formation energy in mid-gap is then 0.69 eV, under the conditions of growth that favour the defect most. From H₂ gas at 1000 K and 1 bar, the state at a charge of +1 in which the whole cell rearranged costs −0.26 eV with the Fermi level at the valence-band top.", "Another form of this crystal is 3 meV per atom lower, so this one may be unstable to a distortion that this supercell can't hold."], "on_the_method": {"known_error": "This sort of defect wasn't checked systematically, but donors' levels deeper than 0.1 eV were 0.4 eV from measured ones on average, and anion vacancies' 0.6 eV; formation energies were 0.5 eV off for Schottky and Frenkel pairs, nearly all in halides, and a like calculation of neutral oxygen vacancies was 0.8 eV off."}}, "run_times": {"this_property": ["Our DFT code, r²SCAN single point, 2 runs (10 atoms): 7 s (60 k-points) and 13 s (216 k-points) on 4 vCPUs (Intel Xeon).", "Our DFT code, HSE06 single point (10 atoms, 60 k-points): 35 s on 16 vCPUs (Intel Xeon).", "Our DFT code, r²SCAN single point with band energies (10 atoms, 126 k-points, bands at 4 k-points): 11 s on 4 vCPUs (Intel Xeon).", "Our DFT code, r²SCAN DFPT Γ-point phonons, permittivity and Born charges with their ground state (10 atoms, 90 k-points, further k-points of its own for the field's response): 31 s on 16 vCPUs (Intel Xeon).", "pydefect, finite-size charge corrections, 15 runs: 2 s each on 4 vCPUs (Intel Xeon), summing to 30 s.", "Its runs, timed or not, include those on the perfect crystal, and any on an element, but not those behind its hull of competing phases."]}}